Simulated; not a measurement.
{"formula": "Sc2Co3Cu", "space_group": "R-3m", "property": "magnetic ground state among collinear orders", "method": {"name": "r²SCAN", "program": "dft", "known_error": "On metals of V to Ni other than oxides and halides in our tests, it told rightly whether a magnet has a net moment or is an antiferromagnet in 82 of 96, made strong magnets' net moments 14% too large on average, and gave moments to 13 of 22 that have no magnetic order. Its competing phases and elements may have used any of our builds. Put on one zero, their energies agreed within 0.13 meV per atom in nine of ten, but about one magnetic run in fifty ended in another state."}, "notes": ["The moments are spins alone, and a site's is that within a sphere whose radius is about 0.4 of its atom's shortest bond.", "The polarisation is averaged over about 0.1 eV.", "Moments that are too large can reverse the polarisation's sign, as they do in iron.", "In our tests r²SCAN made most magnetic metals' net moments too large, a few by over half. A weak moment can be several times too large, and even a large one may not be real."], "caution": "Some of these results are doubtful; see the notes after them.", "structure": {"cell": {"a": 4.828, "c": 12.523}, "sites": [["Sc", "6c", 0, 0, 0.3817], ["Co", "9d", 0.5, 0, 0.5], ["Cu", "3a", 0, 0, 0]], "relaxed_in": "r²SCAN", "starting_structure": "a calculated one, made by putting other elements into a structure from the Materials Project or the Crystallography Open Database and relaxing it with the learned potential PET-OMat"}, "values": {"magnetic_order": "ferromagnetic", "kind_of_order_is_decided_in_this_method": true, "net_moment_μB_per_formula_unit": 3.37, "magnetisation_T": 0.47, "site_moments_μB": {"Sc": -0.31, "Co": 1.6}, "spin_polarisation_at_fermi_level_percent": 2, "list_of_orders": [{"order": "parallel spins", "energy_meV_per_magnetic_atom": 0}, {"order": "spins opposed in none of the Co–Co pairs at 2.41 Å and half at 4.40 Å", "energy_meV_per_magnetic_atom": 10.8}, {"order": "spins opposed in none of the Co–Co pairs at 2.41 Å and all at 4.40 Å", "energy_meV_per_magnetic_atom": 35}, {"order": "spins opposed in 1/3 of the Co–Co pairs at 2.41 Å and 1/3 at 4.40 Å", "energy_meV_per_magnetic_atom": 138}]}, "ground_state": {"method": "r²SCAN", "program": "dft", "energy_above_hull_meV_per_atom": 0}, "notes_on_the_results": {"notes": ["By their coarse meshes of k-points, the list's energies can be several meV off.", "The opposed moments on Sc are too small to count in the order's name, and over 0.5 μB they would make it ferrimagnetic.", "This is the lowest state found from 11 collinear starts. The list's distances and energies, per Co, are from rougher runs with fewer k-points, on the structure relaxed from parallel spins. With the two compared states relaxed and with the full k-points, the best other state lies 11.6 meV per Co higher. The best other state turns over less often than the simplest orders do, as with two layers up and two down, or unevenly, as with one spin in four. Against parallel spins, the lowest of the simplest lies at +34 meV per Co with the full k-points. The list leaves out further states, from +151 up."]}}